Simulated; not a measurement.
{"formula": "VSi2", "space_group": "P6_422", "property": "Raman spectrum", "method": {"name": "harmonic modes at Γ, from force constants by displacements in r²SCAN", "program": "The DFT code, with our own scripts for the modes and their symmetries", "known_error": "In our tests on 8 metals, half of 23 measured Raman lines were met within 2.1%, but three were 13 to 15% off."}, "notes": ["The lines' areas aren't calculated.", "Scattering by magnons is left out.", "The k-points can move a metal's low modes far: in our tests a denser mesh raised one by half in one metal, and made a large imaginary one real in another."], "caution": "Some of these results are doubtful; see the notes after them.", "values": {"lines_allowed_by_symmetry": 9, "strongest_line_cm-1": null, "strongest_line_percent_of_area": null, "strongest_line_efficiency_1e-9_per_cm_per_sr": null, "total_efficiency_1e-9_per_cm_per_sr": null, "lines": [{"frequency_cm-1": 237, "symmetry": "E1", "kinetic_energy_and_motion": "Si 69%, V 31%"}, {"frequency_cm-1": 257, "symmetry": "E2", "kinetic_energy_and_motion": "V 60%, Si 40%"}, {"frequency_cm-1": 268, "symmetry": "E1", "kinetic_energy_and_motion": "Si 75%, V 25%"}, {"frequency_cm-1": 312, "symmetry": "E1", "kinetic_energy_and_motion": "V 59%, Si 41%; stretches V–Si"}, {"frequency_cm-1": 340, "symmetry": "E2", "kinetic_energy_and_motion": "Si 79%, V 21%"}, {"frequency_cm-1": 380, "symmetry": "A1", "kinetic_energy_and_motion": "Si 100%; stretches Si–Si and V–Si"}, {"frequency_cm-1": 382, "symmetry": "E1", "kinetic_energy_and_motion": "Si 63%, V 37%; stretches V–Si"}, {"frequency_cm-1": 393, "symmetry": "E2", "kinetic_energy_and_motion": "Si 81%, V 19%; stretches V–Si and Si–Si"}, {"frequency_cm-1": 433, "symmetry": "E2", "kinetic_energy_and_motion": "Si 100%; stretches Si–Si"}], "optical_modes_by_where_symmetry_allows_them": {"Raman": "A1 + 4E2", "infrared": "2A2", "Raman and infrared": "4E1", "neither Raman nor infrared": "3B1 + 2B2"}}, "structure": {"cell": {"a": 4.53, "c": 6.325}, "sites": [["V", "3c", 0.5, 0, 0], ["Si", "6i", 0.1626, 0.3252, 0]], "relaxed_in": "r²SCAN", "starting_structure": "a measured one from the Crystallography Open Database"}, "ground_state": {"method": "r²SCAN", "program": "dft", "energy_above_hull_meV_per_atom": 0, "magnetic_order": "ferromagnetic", "kind_of_order_is_decided_in_this_method": false}, "notes_on_the_results": {"notes": ["In r²SCAN the crystal has no gap, so any laser would be in resonance.", "A separate calculation of its harmonic spectrum, by frozen waves, found no imaginary mode at its own wavevectors.", "The remaining notes are on the crystal's structure and ground state.", "The magnetic order is undecided, since the lowest states are too close to rank with confidence. DFT often gives a metal weak moments that the real one lacks, so this one's may not be real."]}, "run_times": {"this_property": ["r²SCAN finite-difference Γ-point phonons with their ground state (9 atoms, 968 k-points, spin-polarised): 8.3 min on 16 vCPUs (AMD EPYC)."]}}